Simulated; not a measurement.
{"formula": "TaNi6Zn", "space_group": "P4/mmm", "property": "relaxed structure and formation energy", "method": {"name": "r²SCAN", "program": "dft", "known_error": "On magnetic metals in our tests, it missed measured formation enthalpies by 0.08 eV per atom and volumes by 2% on average. Its competing phases and elements may have used any of our builds. Put on one zero, their energies agreed within 0.13 meV per atom in nine of ten, but about one magnetic run in fifty ended in another state."}, "notes": ["A learned potential took the relaxation's first steps, and DFT finished it. No distortion of lower symmetry was looked for, except any that an order of spins or orbitals brings, so the crystal may be unstable against one.", "The values with spin–orbit coupling rest on a further run, with no atom moved and the spins started along c. All the others leave it out.", "The hull is built from a list of measured and predicted phases of these elements, in the same method. Most of those were relaxed by a learned potential and then loosely by DFT, which in a few left the potential's cell as it was.", "In our tests the cohesive energies of 22 transition metals missed by 0.4 eV per atom on average, and a compound carries its elements' errors in proportion.", "The states at the Fermi level are averaged over about 0.1 eV.", "A label such as Ni1 counts that element's sites, in the structure's order.", "The formation energy is relative to bcc Ta, ferromagnetic fcc Ni and hcp Zn."], "caution": "Some of these results are doubtful; see the notes after them.", "structure": {"cell": {"a": 3.607, "c": 7.05}, "sites": [["Ta", "1a", 0, 0, 0], ["Ni", "1c", 0.5, 0.5, 0], ["Ni", "1d", 0.5, 0.5, 0.5], ["Ni", "4i", 0, 0.5, 0.2547], ["Zn", "1b", 0, 0, 0.5]], "relaxed_in": "r²SCAN", "before_relaxation": {"source": "a guess, made by putting other elements into another crystal's structure, and relaxing or resizing it with learned potentials", "space_group": "P4/mmm", "cell": {"a": 3.605, "c": 7.077}, "sites": [["Ta", "1a", 0, 0, 0], ["Ni", "1c", 0.5, 0.5, 0], ["Ni", "1d", 0.5, 0.5, 0.5], ["Ni", "4i", 0, 0.5, 0.254], ["Zn", "1b", 0, 0, 0.5]]}}, "values": {"formation_energy_eV_per_atom": -0.268, "energy_above_hull_meV_per_atom": 0, "cohesive_energy_eV_per_atom": 4.94, "band_gap_eV": 0.0, "states_at_fermi_level_per_eV_per_atom": 0.52, "unenhanced_sommerfeld_coefficient_mJ_per_K2_per_mol_of_atoms": 1.22, "density_g_per_cm3": 10.84, "volume_Å3_per_atom": 11.46, "magnetic_order": "ferromagnetic", "kind_of_order_is_decided_in_this_method": true, "net_moment_μB_per_formula_unit": 0.54, "formation_energy_with_spin_orbit_eV_per_atom": -0.271, "band_gap_with_spin_orbit_eV": 0.0, "states_at_fermi_level_with_spin_orbit_per_eV_per_atom": 0.52, "dimensions_of_bonding": 3, "is_polar": false, "nearest_neighbours_Å": {"Ni–Ni": 2.5, "Ni–Zn": 2.5, "Ta–Ni": 2.54}, "neighbours": {"Ta": "12 Ni (8 at 2.54 and 4 at 2.55 Å) [cuboctahedron]", "Ni1": "8 Ni at 2.54 Å and 4 Ta at 2.55 Å [cuboctahedron]", "Ni2": "8 Ni at 2.50 Å and 4 Zn at 2.55 Å [cuboctahedron]", "Ni3": "8 Ni (2 at 2.50, 2 at 2.54 and 4 at 2.55 Å), 2 Zn at 2.50 Å and 2 Ta at 2.54 Å [cuboctahedron]", "Zn": "12 Ni (8 at 2.50 and 4 at 2.55 Å) [cuboctahedron]"}, "shortest_distances_of_other_pairs_Å": {"Ta–Zn": 3.53, "Ta–Ta": 3.61, "Zn–Zn": 3.61}, "lowest_mixture_of_other_formulas": [{"formula": "TaNi9Zn2", "space_group": "P4/mmm", "share_of_atoms": 0.5, "formation_energy_eV_per_atom": -0.21, "structure_is_from": "Alexandria"}, {"formula": "Ta2Ni9Zn", "space_group": "P4/mmm", "share_of_atoms": 0.5, "formation_energy_eV_per_atom": -0.284, "structure_is_from": "Alexandria"}], "energy_above_that_mixture_meV_per_atom": -21}, "notes_on_the_results": {"notes": ["Another structure of this formula, one from Alexandria in space group Cmmm, lies 17 meV per atom above the crystal.", "The relaxed crystal is itself among the listed phases, one built by analogy with a form of NbNi₆Zn.", "DFT often gives a metal weak moments that the real one lacks, so this one's may not be real."]}, "run_times": {"relaxation_and_ground_state": ["The learned potential PET-OMat, first guess at the structure, which DFT may not use (8 atoms): 15 s on 4 vCPUs (Intel Xeon).", "r²SCAN single point, 10 runs: from 7 s (8 atoms, 100 k-points, spin-polarised) to 2.2 min (16 atoms, 200 k-points, spin-polarised, light settings) on 4 vCPUs (AMD EPYC), summing to 4.7 min.", "r²SCAN single point, 2 runs (16 atoms, spin-polarised): 20 s (250 k-points, light settings) and 23 s (484 k-points) on 16 vCPUs (AMD EPYC).", "r²SCAN relaxation (8 atoms, 400 k-points, spin-polarised, 6 steps): 12 s on 16 vCPUs (AMD EPYC).", "r²SCAN single point (16 atoms, 192 k-points, spin-polarised, light settings): 32 s on 16 vCPUs (AMD EPYC).", "r²SCAN single point with band energies (8 atoms, 968 k-points, bands at 234 k-points, spin-polarised): 9 s on 16 vCPUs (AMD EPYC).", "r²SCAN single point with density of states (8 atoms, 216 k-points, 1,728-point k-mesh for the density of states, spin-polarised): 7 s on 16 vCPUs (AMD EPYC).", "r²SCAN+SOC single point with density of states (8 atoms, 216 k-points, 1,728-point k-mesh for the density of states): 16 s on 16 vCPUs (AMD EPYC).", "Together these used 52 vCPU-minutes."]}}